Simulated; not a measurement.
{"formula": "Ce2SiCl2", "space_group": "R-3m", "property": "altermagnetism and spin splitting", "method": {"name": "r²SCAN+rVV10", "program": "dft", "known_error": "Its classing of a given order agreed with a second analysis for all 137 antiferromagnets in our tests, so it is as sure as the calculated order and structure."}, "notes": ["These values belong to the calculated collinear order, which may well not be the real one, and another order would have others.", "The remaining notes are on the crystal's structure and ground state.", "r²SCAN leaves the 4f electron of trivalent Ce at the Fermi level, which can make an insulator a metal. A partly filled 4f shell has several states in r²SCAN, and a calculation can end in one that is up to 0.1 eV per atom above the lowest.", "Beside the open 4f shell of trivalent Ce, Eu or Yb, the gap in r²SCAN+rVV10 usually opens at the 4f levels, and was 4 to 8 times too narrow in our tests on five oxides.", "r²SCAN+rVV10 can choose the wrong magnetic order, or give one to a crystal that really has none."], "values": {"is_altermagnet": false, "largest_spin_moment_within_a_sphere_μB": 1.01}, "structure": {"cell": {"a": 4.281, "c": 27.849}, "sites": [["Ce", "6c", 0, 0, 0.3946], ["Si", "3a", 0, 0, 0], ["Cl", "6c", 0, 0, 0.2164]], "relaxed_in": "r²SCAN+rVV10", "starting_structure": "a calculated one, made by putting other elements into a structure from the Materials Project or the Crystallography Open Database and relaxing it with the learned potential PET-OMat"}, "ground_state": {"method": "r²SCAN+rVV10", "program": "dft", "energy_above_hull_meV_per_atom": 19, "magnetic_order": "antiferromagnetic"}, "notes_on_the_results": {"notes": ["In the calculated order, spins are opposed in 1/3 of the Ce–Ce pairs at 4.21 Å and in 2/3 at 4.28 Å. The real crystal's pattern can be another.", "It isn't an altermagnet, since a translation takes one spin's atoms to the other's, which makes the two spins' bands the same at every k-point. None of the orders that were searched is one."]}}